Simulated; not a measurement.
{"formula": "Ti10Ni9Sb10", "space_group": "P1", "property": "magnetic ground state among collinear orders", "method": {"name": "r²SCAN", "program": "dft", "known_error": "On metals with no moment on V to Ni or in an f shell in our tests, it told rightly whether a magnet has a net moment or is an antiferromagnet in 4 of 7, gave moments to 7 of 18 that have no magnetic order, and made weak magnets' moments several times too large. Its competing phases and elements may have used any of our builds. Put on one zero, their energies agreed within 0.13 meV per atom in nine of ten, but about one magnetic run in fifty ended in another state."}, "notes": ["The moments are spins alone, and a site's is that within a sphere whose radius is about 0.4 of its atom's shortest bond.", "A label such as Ti1 counts that element's sites, in the structure's order.", "The values with spin–orbit coupling rest on a further run, with no atom moved and the spins started along c. All the others leave it out.", "r²SCAN can give a metal moments that are too large, or that the real one lacks, and can choose the wrong order."], "caution": "Some of these results are doubtful; see the notes after them.", "values": {"magnetic_order": "antiferromagnetic", "kind_of_order_is_decided_in_this_method": true, "net_moment_μB_per_formula_unit": 0.0, "site_moments_μB": {"Ti1": [0.27, -0.27], "Ti2": [0.07, -0.07], "Ti3": [0.67, -0.67], "Ti4": [0.43, -0.43], "Ti5": [0.85, -0.85], "Ti6": [0.05, -0.05], "Ti7": [0.27, -0.27], "Ti8": [0.15, -0.15], "Ti9": [0.22, -0.22], "Ti10": [0.1, -0.1]}, "with_spin_orbit": {"sizes_of_spin_moments_μB": {"Ti": {"from": 0.05, "to": 0.85}}}, "without_it_on_the_same_k_points": {"sizes_of_spin_moments_μB": {"Ti": {"from": 0.05, "to": 0.85}}}, "list_of_orders": [{"order": "the ground state's order (spins opposed in none of the Ti3–Ti4 pairs at 3.65 Å, all of the Ti3–Ti5 pairs at 3.66 Å, none of the Ti4–Ti7 pairs at 4.14 Å, all at 4.19 Å and all of the Ti4–Ti5 pairs at 6.21 Å)", "energy_meV_per_magnetic_atom": -0.3}, {"order": "spins opposed in none of the Ti3–Ti4 pairs at 3.65 Å, all of the Ti3–Ti5 pairs at 3.66 Å, all of the Ti10–Ti3 pairs at 3.71 Å, none of the Ti10–Ti5 pairs at 3.72 Å and all of the Ti4–Ti5 pairs at 6.21 Å", "energy_meV_per_magnetic_atom": 0}, {"order": "spins opposed in none of the Ti3–Ti4 pairs at 3.65 Å, all of the Ti3–Ti5 pairs at 3.66 Å, all of the Ti10–Ti3 pairs at 3.71 Å, none of the Ti10–Ti5 pairs at 3.72 Å, none of the Ti4–Ti7 pairs at 4.14 Å, all at 4.19 Å and none of the Ti4–Ti5 pairs at 6.21 Å", "energy_meV_per_magnetic_atom": 1.0}, {"order": "spins opposed in all of the Ti3–Ti4 pairs at 3.65 Å, all of the Ti3–Ti5 pairs at 3.66 Å, all of the Ti4–Ti7 pairs at 4.14 Å, none at 4.19 Å and all of the Ti4–Ti5 pairs at 6.21 Å", "energy_meV_per_magnetic_atom": 1.9}]}, "structure": {"cell": {"a": 7.226, "b": 8.316, "c": 9.296, "alpha": 102.94, "beta": 97.43, "gamma": 106.81}, "sites": [["Ti", "1a", 0, 0, 0], ["Ti", "1a", 0.0006, 0.4982, 0.9972], ["Ti", "1a", 0.1967, 0.9342, 0.4198], ["Ti", "1a", 0.2016, 0.3741, 0.4161], ["Ti", "1a", 0.3723, 0.2833, 0.7719], ["Ti", "1a", 0.3982, 0.7989, 0.8015], ["Ti", "1a", 0.6034, 0.1998, 0.2027], ["Ti", "1a", 0.6052, 0.7021, 0.2025], ["Ti", "1a", 0.8025, 0.5995, 0.6], ["Ti", "1a", 0.8365, 0.1062, 0.5951], ["Ni", "1a", 0.1523, 0.6747, 0.5532], ["Ni", "1a", 0.3492, 0.5805, 0.957], ["Ni", "1a", 0.3513, 0.071, 0.9544], ["Ni", "1a", 0.5543, 0.9717, 0.3488], ["Ni", "1a", 0.5583, 0.4775, 0.3488], ["Ni", "1a", 0.745, 0.8708, 0.751], ["Ni", "1a", 0.758, 0.3784, 0.7522], ["Ni", "1a", 0.9448, 0.7684, 0.1445], ["Ni", "1a", 0.9488, 0.276, 0.1451], ["Sb", "1a", 0.0979, 0.9478, 0.7024], ["Sb", "1a", 0.1038, 0.4489, 0.7001], ["Sb", "1a", 0.2976, 0.8513, 0.1077], ["Sb", "1a", 0.3025, 0.3494, 0.1007], ["Sb", "1a", 0.4968, 0.7499, 0.4994], ["Sb", "1a", 0.512, 0.2485, 0.5021], ["Sb", "1a", 0.692, 0.643, 0.8981], ["Sb", "1a", 0.6956, 0.1495, 0.8947], ["Sb", "1a", 0.9033, 0.0505, 0.2988], ["Sb", "1a", 0.913, 0.5532, 0.3027]], "relaxed_in": "r²SCAN", "starting_structure": "a calculated one from the Open Quantum Materials Database"}, "ground_state": {"method": "r²SCAN", "program": "dft", "energy_above_hull_meV_per_atom": 53}, "notes_on_the_results": {"notes": ["By their coarse meshes of k-points, the list's energies can be several meV off.", "Spins are opposed in all of the Ti3–Ti5 pairs at 3.65 Å and in none of the Ti3–Ti4 pairs at 3.66 Å. The spins form alternating (102) layers, 3.4 Å apart.", "This is the lowest state found from 33 collinear starts. The list's distances and energies, per magnetic atom, are from rougher runs with fewer k-points, on the structure relaxed from parallel spins. With the two compared states relaxed and with the full k-points, this state lies 2.0 meV per magnetic atom below the state that parallel spins led to. Some spins of a parallel start turned over by themselves, so there is no relaxed parallel state to compare with. The list leaves out further states, from +1.3 up. The atoms that count as magnetic here are 3/10 of the Ti."]}}